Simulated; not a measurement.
{"formula": "NiTeS", "space_group": "Pmn2_1", "property": "band gap", "method": {"name": "HSE06, without phonons or spin–orbit coupling, but for the values that name the coupling", "program": "dft", "known_error": "In our tests on 44 magnetic insulators of 3d metals, HSE06 missed the measured gap, mostly an edge of absorption, by 0.7 eV on average, and was usually too wide."}, "notes": ["Whether the gap is direct is judged in the zone of the magnetic cell, which is twice as large as the crystal's primitive cell and folds its bands.", "HSE06 can open a false gap in a magnetic chalcogenide, pnictide or intermetallic compound of V, Cr, Fe, Co or Ni that is really a metal, or make a real gap far too wide: in one of our tests three times the measured one.", "That is with the moments along c, and is only an estimate, since a magnet's band edges may be other states in the two methods.", "The remaining notes are on the crystal's structure and ground state.", "A non-collinear magnetic order, of which none was calculated, may be lower.", "r²SCAN's large moments can open a gap in a chalcogenide or pnictide of Fe, Co or Ni that is really a metal, as FeSe is, though a real gap may also be over twice as wide.", "r²SCAN can choose the wrong magnetic order, or give one to a crystal that really has none."], "caution": "The crystal's structure or ground state is in some doubt; see the notes after the results.", "structure": {"cell": {"a": 3.787, "b": 5.052, "c": 6.106}, "sites": [["Ni", "2a", 0, 0.2177, 0], ["Te", "2a", 0, 0.4459, 0.3837], ["S", "2a", 0, 0.0524, 0.6228]], "relaxed_in": "r²SCAN", "starting_structure": "a calculated one from the Alexandria database"}, "values": {"band_gap_eV": 0.75, "gap_type": "direct", "least_direct_gap_eV": 0.75, "band_gap_with_spin_orbit_eV": 0.72}, "ground_state": {"method": "r²SCAN", "program": "dft", "energy_above_hull_meV_per_atom": 112, "band_gap_eV": 0.13, "band_gap_with_spin_orbit_eV": 0.1, "magnetic_order": "antiferromagnetic"}, "notes_on_the_results": {"notes": ["The gap with spin–orbit coupling is HSE06's, less the 0.03 eV that the coupling takes from the gap in r²SCAN on this structure.", "The coupling changes the ground state's gap by at most a third, and on average narrows its direct gaps by under a third of the least one, so the bands are taken not to be inverted by it.", "The remaining notes are on the crystal's structure and ground state.", "In its magnetic order, a distortion strains the crystal by up to 0.8% and shifts atoms by up to 0.06 Å, which is averaged out in the structure that is given."]}, "run_times": {"this_property": ["HSE06 single point with band energies, 3 runs (12 atoms, 36 k-points, spin-polarised): from 78 s (bands at 12 k-points) to 98 s (bands at 5 k-points) on 16 vCPUs (Intel Xeon), summing to 4.3 min.", "PBEsol+U single point, 6 runs (12 atoms, 12 k-points, spin-polarised): 10 to 16 s each on 4 vCPUs (Intel Xeon), summing to 85 s.", "PBEsol+U search for the lowest filling of the orbitals (12 atoms, 12 k-points, spin-polarised, light settings): 37 s on 4 vCPUs (Intel Xeon).", "Together these used 77 vCPU-minutes."]}}